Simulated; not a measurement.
{"material": "BaTiO₃/Ba₀.₅Ca₀.₅HfO₃ on Ba₀.₅Ca₀.₅HfO₃(001)", "family": "junctions of perovskite oxides", "design": {"substrate": "Ba0.5Ca0.5HfO3", "face": "001", "first": "BaTiO3", "second": "Ba0.5Ca0.5HfO3"}, "junction": "BaTiO₃/Ba₀.₅Ca₀.₅HfO₃ on Ba₀.₅Ca₀.₅HfO₃(001)", "structure": "perovskite", "substrate": "Ba₀.₅Ca₀.₅HfO₃", "face": "(001)", "method": {"program": "dft", "version": "0.2.0 for most permittivities and relaxations of superlattices", "settings": "PAW at 520 eV. Each layer is relaxed in r²SCAN as a strained bulk crystal. Its band edges are those of a dielectric-dependent hybrid, which is PBE0 with its share of exact exchange set once to the inverse of the layer's electronic permittivity in r²SCAN. r²SCAN adds the shifts from a finer k-mesh and from spin–orbit coupling. The potentials at the atoms of an r²SCAN superlattice line up the two layers, whose middles are held while the interfaces relax, and the barriers are the mean of its two interfaces'."}, "check_against_measurements": {"summary": "The barrier for holes was compared with five measured junctions (Schafranek et al., 2011; Treske et al., 2015; Baniecki et al., 2017; Kim et al., 2019; Hoffmann et al., 2026), which are too few for a verdict. Two of the five are photoemission values that their authors think 0.3 and 0.4 eV too small, and two more junctions were left out since laboratories disagree. Its mean error was 0.58 eV in a value, more than the measured values' mean size of 0.34 eV, and 0.43 eV in a change between two junctions, which beats predicting no change (0.73 eV) only through one of the five. Two barriers calculated as 1.1 eV were measured as 0.16 and 0.30 eV, and one calculated as −0.54 eV as 0.15 eV. HSE06, which hadn't been chosen beforehand, did better on the same five, with 0.37 eV in a value and 0.16 eV in a change. The barrier for electrons did worse than predicting no change, with a mean error of 1.2 eV on six junctions, whose values were derived from valence offsets and gaps, or from tunnelling fits that their authors call underestimates (Kim et al., 2017 and 2019; Cho et al., 2021). Alloys and the gaps are unchecked.", "properties": {"barrier for holes": {"bar": "missed, with too few cases, an error in a change of 0.43 eV, against a bar of 0.35 and 0.73 for predicting no change, and an error in a value of 0.58 eV, against a bar of 0.17", "least_change_taken_as_resolved": "0.75 eV"}}, "failed": {"barrier for electrons": "an error in a change of 0.83 eV, against a bar of 0.13 and 0.27 for predicting no change"}}, "warnings": "An alloy is one small ordered cell, the interfaces are undoped, and the atoms don't vibrate. Whether a layer could be grown, or would relax its strain, separate or take another structure, is untested. Each bulk layer keeps a centre of inversion, so a ferroelectric is calculated unpolarised. The superlattice's free planes can polarise. In five junctions with a titanate, barring their moves in the plane changed the r²SCAN line-up by up to 0.05 eV. Relaxed in the DFT code's r²SCAN, eleven alloys' lattice constants lay from 0.1% below to 0.8% above the interpolated ones, so an alloy's strains can be out by that much. Two B cations in equal amounts are in rock-salt order, whose gap may be far from a random alloy's. The layers share an AO plane at one interface and a BO₂ plane at the other, and the barriers are the mean of the two. Those planes leave no charge even where the cations' valences differ, so any electron gas is left out.", "definitions": "The barrier for electrons is the second layer's conduction edge less the first's, and that for holes is the first's valence edge less the second's. Of the four methods, the last is the result, and the only one that the check against measurements speaks of. The substrate only sets the lattice in the plane. Strain is positive under tension, against a lattice that in an alloy is interpolated linearly between calculated ones.", "barriers_from_the_first_layer_into_the_second_eV": {"r²SCAN": {"electrons": 2.022, "holes": 0.41}, "HSE06": {"electrons": 1.99, "holes": 0.431}, "dielectric-dependent hybrid": {"electrons": 2.228, "holes": 0.841}, "that hybrid with spin–orbit coupling": {"electrons": 2.199, "holes": 0.804}}, "calculated_alignment": "straddling (type I)", "layers": [{"material": "BaTiO₃", "is_an_ordered_model_of_an_alloy": false, "strains_along_the_cell_vectors_in_the_plane_percent": [2.21, 2.21], "principal_strains_in_the_plane_percent": [2.21, 2.21], "strain_along_the_growth_percent": -1.49, "mean_bonds_A": {"Ti–O": 2.017}, "mean_B_O_B_angles_degrees": {"in the plane": 180.0, "across the plane": 180.0}, "electronic_permittivity_r2scan": 6.09, "share_of_exact_exchange": 0.164, "orbitals_of_the_edges_r2scan": {"valence": {"O 2p": 0.998}, "conduction": {"Ti 3d": 1.0}}, "gap_eV": {"r²SCAN": 2.027, "HSE06": 3.079, "dielectric-dependent hybrid": 3.053, "that hybrid with spin–orbit coupling": 3.048}, "structure_before_relaxing_A": {"symbols": ["O", "O", "O", "O", "O", "O", "O", "O", "O", "O", "O", "O", "Ti", "Ti", "Ti", "Ti", "Ba", "Ba", "Ba", "Ba"], "cell": [[5.774, 0.0, 0.0], [0.0, 5.774, 0.0], [0.0, 0.0, 7.883788]], "positions": [[1.29915, 1.58785, -0.197117], [4.18615, 1.29915, 0.197117], [1.58785, 4.47485, -0.197117], [4.47485, 4.18615, 0.197117], [0.288668, 0.0, 1.970947], [2.598332, 2.887, 1.970947], [1.29915, 1.58785, 4.139011], [4.18615, 1.29915, 3.744777], [1.58785, 4.47485, 4.139011], [4.47485, 4.18615, 3.744777], [-0.288668, 0.0, 5.912841], [3.175668, 2.887, 5.912841], [0.0, 0.0, 0.0], [2.887, 2.887, 0.0], [0.0, 0.0, 3.941894], [2.887, 2.887, 3.941894], [2.887, 0.0, 1.970947], [0.0, 2.887, 1.970947], [2.887, 0.0, 5.912841], [0.0, 2.887, 5.912841]]}, "structure_after_relaxing_A": {"symbols": ["O", "O", "O", "O", "O", "O", "O", "O", "O", "O", "O", "O", "Ti", "Ti", "Ti", "Ti", "Ba", "Ba", "Ba", "Ba"], "cell": [[5.774, 0.0, 0.0], [0.0, 5.774, 0.0], [0.0, 0.0, 7.868694]], "positions": [[1.443568, 1.443536, 7.868512], [4.330568, 1.443464, 0.000181], [1.443432, 4.330536, 7.868512], [4.330432, 4.330464, 0.000181], [0.000257, -3.2e-05, 1.967173], [2.886743, 2.886968, 1.967173], [1.443568, 1.443536, 3.934528], [4.330568, 1.443464, 3.934165], [1.443432, 4.330536, 3.934528], [4.330432, 4.330464, 3.934165], [5.773743, 3.2e-05, 5.90152], [2.887257, 2.887032, 5.90152], [-0.0, 0.0, 0.0], [2.887, 2.887, 0.0], [-0.0, 0.0, 3.934347], [2.887, 2.887, 3.934347], [2.886988, -7e-06, 1.967173], [1.2e-05, 2.886993, 1.967173], [2.887012, 7e-06, 5.90152], [-1.2e-05, 2.887007, 5.90152]]}}, {"material": "Ba₀.₅Ca₀.₅HfO₃", "is_an_ordered_model_of_an_alloy": true, "strains_along_the_cell_vectors_in_the_plane_percent": [0.0, 0.0], "principal_strains_in_the_plane_percent": [-0.0, -0.0], "strain_along_the_growth_percent": 0.75, "mean_bonds_A": {"Hf–O": 2.088}, "mean_B_O_B_angles_degrees": {"in the plane": 158.1, "across the plane": 157.0}, "electronic_permittivity_r2scan": 4.23, "share_of_exact_exchange": 0.237, "orbitals_of_the_edges_r2scan": {"valence": {"O 2p": 0.974, "Hf 4f": 0.007, "Ba 5p": 0.014}, "conduction": {"O 2p": 0.031, "Hf 5d": 0.968}}, "gap_eV": {"r²SCAN": 4.459, "HSE06": 5.499, "dielectric-dependent hybrid": 6.123, "that hybrid with spin–orbit coupling": 6.051}, "structure_before_relaxing_A": {"symbols": ["O", "O", "O", "O", "O", "O", "O", "O", "O", "O", "O", "O", "Hf", "Hf", "Hf", "Hf", "Ba", "Ca", "Ba", "Ca"], "cell": [[5.774, 0.0, 0.0], [0.0, 5.774, 0.0], [0.0, 0.0, 8.166]], "positions": [[1.29915, 1.58785, -0.204142], [4.18615, 1.29915, 0.204142], [1.58785, 4.47485, -0.204142], [4.47485, 4.18615, 0.204142], [0.288712, 0.0, 2.0415], [2.598288, 2.887, 2.0415], [1.29915, 1.58785, 4.287142], [4.18615, 1.29915, 3.878858], [1.58785, 4.47485, 4.287142], [4.47485, 4.18615, 3.878858], [-0.288712, 0.0, 6.1245], [3.175712, 2.887, 6.1245], [0.0, 0.0, 0.0], [2.887, 2.887, 0.0], [0.0, 0.0, 4.083], [2.887, 2.887, 4.083], [2.887, 0.0, 2.0415], [0.0, 2.887, 2.0415], [2.887, 0.0, 6.1245], [0.0, 2.887, 6.1245]]}, "structure_after_relaxing_A": {"symbols": ["O", "O", "O", "O", "O", "O", "O", "O", "O", "O", "O", "O", "Hf", "Hf", "Hf", "Hf", "Ba", "Ca", "Ba", "Ca"], "cell": [[5.774, 0.0, 0.0], [0.0, 5.774, 0.0], [0.0, 0.0, 8.227497]], "positions": [[1.201723, 1.685291, 7.836983], [4.137501, 1.250491, 0.001253], [1.636499, 4.523509, 8.226244], [4.572277, 4.088709, 0.390513], [0.187644, 0.374067, 2.056874], [2.511681, 2.701006, 2.056874], [1.201723, 1.685291, 4.504261], [4.137501, 1.250491, 4.112495], [1.636499, 4.523509, 4.115001], [4.572277, 4.088709, 3.723235], [5.586356, -0.374067, 6.170622], [3.262319, 3.072994, 6.170622], [0.0, 0.0, -0.0], [2.887, 2.887, -0.0], [0.0, 0.0, 4.113748], [2.887, 2.887, 4.113748], [2.944923, -0.058482, 2.056874], [0.084972, 2.801061, 2.056874], [2.829077, 0.058482, 6.170622], [-0.084972, 2.972939, 6.170622]]}}], "superlattice": {"thicknesses_A": {"Ba₀.₅Ca₀.₅HfO₃": 22.6, "BaTiO₃": 25.6}, "atoms_held": [1, 3, 6, 8, 11, 14, 17, 20, 23, 26, 29, 31, 34, 36, 39, 42, 45, 48, 51, 53, 56, 59, 63, 66, 70, 73, 76, 79, 82, 85, 89, 92, 95, 98, 102, 105, 108, 111, 115, 118], "structure_before_relaxing_A": {"symbols": ["O", "O", "O", "O", "O", "O", "O", "O", "O", "O", "O", "O", "O", "O", "O", "O", "O", "O", "O", "O", "O", "O", "O", "O", "O", "O", "O", "O", "O", "O", "O", "O", "O", "Hf", "Hf", "Hf", "Hf", "Hf", "Hf", "Hf", "Hf", "Hf", "Hf", "Hf", "Ba", "Ba", "Ba", "Ca", "Ca", "Ca", "Ba", "Ba", "Ca", "Ca", "Ca", "O", "O", "O", "O", "O", "O", "O", "O", "O", "O", "O", "O", "O", "O", "O", "O", "O", "O", "O", "O", "O", "O", "O", "O", "O", "O", "O", "O", "O", "O", "O", "O", "O", "O", "O", "O", "O", "O", "O", "Ti", "Ti", "Ti", "Ti", "Ti", "Ti", "Ti", "Ti", "Ti", "Ti", "Ti", "Ti", "Ti", "Ba", "Ba", "Ba", "Ba", "Ba", "Ba", "Ba", "Ba", "Ba", "Ba", "Ba", "Ba", "Ba"], "cell": [[5.774, 0.0, 0.0], [0.0, 5.774, 0.0], [0.0, 0.0, 48.198872]], "positions": [[1.201723, 1.685291, 47.808359], [1.201723, 1.685291, 7.836983], [1.201723, 1.685291, 16.06448], [4.137501, 1.250491, 8.22875], [4.137501, 1.250491, 16.456247], [1.636499, 4.523509, 48.19762], [1.636499, 4.523509, 8.226244], [1.636499, 4.523509, 16.453741], [4.572277, 4.088709, 8.61801], [4.572277, 4.088709, 16.845507], [0.187644, 0.374067, 2.056874], [0.187644, 0.374067, 10.284371], [0.187644, 0.374067, 18.511868], [2.511681, 2.701006, 2.056874], [2.511681, 2.701006, 10.284371], [2.511681, 2.701006, 18.511868], [1.201723, 1.685291, 4.504261], [1.201723, 1.685291, 12.731758], [1.201723, 1.685291, 20.959255], [4.137501, 1.250491, 4.112495], [4.137501, 1.250491, 12.339992], [4.137501, 1.250491, 20.567489], [1.636499, 4.523509, 4.115001], [1.636499, 4.523509, 12.342498], [1.636499, 4.523509, 20.569995], [4.572277, 4.088709, 3.723235], [4.572277, 4.088709, 11.950732], [4.572277, 4.088709, 20.178229], [5.586356, 5.399933, 6.170622], [5.586356, 5.399933, 14.398119], [3.262319, 3.072994, 6.170622], [3.262319, 3.072994, 14.398119], [3.262319, 3.072994, 22.625616], [0.0, 0.0, 0.0], [0.0, 0.0, 8.227497], [0.0, 0.0, 16.454994], [2.887, 2.887, 8.227497], [2.887, 2.887, 16.454994], [0.0, 0.0, 4.113748], [0.0, 0.0, 12.341245], [0.0, 0.0, 20.568742], [2.887, 2.887, 4.113748], [2.887, 2.887, 12.341245], [2.887, 2.887, 20.568742], [2.944923, 5.715518, 2.056874], [2.944923, 5.715518, 10.284371], [2.944923, 5.715518, 18.511868], [0.084972, 2.801061, 2.056874], [0.084972, 2.801061, 10.284371], [0.084972, 2.801061, 18.511868], [2.829077, 0.058482, 6.170622], [2.829077, 0.058482, 14.398119], [5.689028, 2.972939, 6.170622], [5.689028, 2.972939, 14.398119], [5.689028, 2.972939, 22.625616], [1.443568, 1.443536, 24.592609], [1.443568, 1.443536, 32.461303], [1.443568, 1.443536, 40.329997], [4.330568, 1.443464, 24.592972], [4.330568, 1.443464, 32.461666], [4.330568, 1.443464, 40.33036], [4.330568, 1.443464, 0.000181], [1.443432, 4.330536, 24.592609], [1.443432, 4.330536, 32.461303], [1.443432, 4.330536, 40.329997], [4.330432, 4.330464, 24.592972], [4.330432, 4.330464, 32.461666], [4.330432, 4.330464, 40.33036], [4.330432, 4.330464, 0.000181], [0.000257, 5.773968, 26.559964], [0.000257, 5.773968, 34.428658], [0.000257, 5.773968, 42.297352], [2.886743, 2.886968, 26.559964], [2.886743, 2.886968, 34.428658], [2.886743, 2.886968, 42.297352], [1.443568, 1.443536, 28.527319], [1.443568, 1.443536, 36.396013], [1.443568, 1.443536, 44.264707], [4.330568, 1.443464, 28.526956], [4.330568, 1.443464, 36.39565], [4.330568, 1.443464, 44.264344], [1.443432, 4.330536, 28.527319], [1.443432, 4.330536, 36.396013], [1.443432, 4.330536, 44.264707], [4.330432, 4.330464, 28.526956], [4.330432, 4.330464, 36.39565], [4.330432, 4.330464, 44.264344], [5.773743, 3.2e-05, 22.625617], [5.773743, 3.2e-05, 30.494311], [5.773743, 3.2e-05, 38.363005], [5.773743, 3.2e-05, 46.231699], [2.887257, 2.887032, 30.494311], [2.887257, 2.887032, 38.363005], [2.887257, 2.887032, 46.231699], [0.0, 0.0, 24.592791], [0.0, 0.0, 32.461485], [0.0, 0.0, 40.330179], [2.887, 2.887, 24.592791], [2.887, 2.887, 32.461485], [2.887, 2.887, 40.330179], [2.887, 2.887, 0.0], [0.0, 0.0, 28.527138], [0.0, 0.0, 36.395832], [0.0, 0.0, 44.264526], [2.887, 2.887, 28.527138], [2.887, 2.887, 36.395832], [2.887, 2.887, 44.264526], [2.886988, 5.773993, 26.559964], [2.886988, 5.773993, 34.428658], [2.886988, 5.773993, 42.297352], [1.2e-05, 2.886993, 26.559964], [1.2e-05, 2.886993, 34.428658], [1.2e-05, 2.886993, 42.297352], [2.887012, 7e-06, 22.625617], [2.887012, 7e-06, 30.494311], [2.887012, 7e-06, 38.363005], [2.887012, 7e-06, 46.231699], [5.773988, 2.887007, 30.494311], [5.773988, 2.887007, 38.363005], [5.773988, 2.887007, 46.231699]]}, "structure_after_relaxing_A": {"symbols": ["O", "O", "O", "O", "O", "O", "O", "O", "O", "O", "O", "O", "O", "O", "O", "O", "O", "O", "O", "O", "O", "O", "O", "O", "O", "O", "O", "O", "O", "O", "O", "O", "O", "Hf", "Hf", "Hf", "Hf", "Hf", "Hf", "Hf", "Hf", "Hf", "Hf", "Hf", "Ba", "Ba", "Ba", "Ca", "Ca", "Ca", "Ba", "Ba", "Ca", "Ca", "Ca", "O", "O", "O", "O", "O", "O", "O", "O", "O", "O", "O", "O", "O", "O", "O", "O", "O", "O", "O", "O", "O", "O", "O", "O", "O", "O", "O", "O", "O", "O", "O", "O", "O", "O", "O", "O", "O", "O", "O", "Ti", "Ti", "Ti", "Ti", "Ti", "Ti", "Ti", "Ti", "Ti", "Ti", "Ti", "Ti", "Ti", "Ba", "Ba", "Ba", "Ba", "Ba", "Ba", "Ba", "Ba", "Ba", "Ba", "Ba", "Ba", "Ba"], "cell": [[5.774, 0.0, 0.0], [0.0, 5.774, 0.0], [0.0, 0.0, 48.198872]], "positions": [[1.50293, 1.469755, 48.144698], [1.201723, 1.685291, 7.836983], [1.209384, 1.68151, 16.065195], [4.137501, 1.250491, 8.22875], [4.137707, 1.25177, 16.446547], [1.431431, 4.269384, 48.322926], [1.636499, 4.523509, 8.226244], [1.638693, 4.526608, 16.457786], [4.572277, 4.088709, 8.61801], [4.574136, 4.090767, 16.861279], [0.142287, 0.343661, 2.10004], [0.187644, 0.374067, 10.284371], [0.169179, 0.385545, 18.520007], [2.618147, 2.752208, 2.038767], [2.511681, 2.701006, 10.284371], [2.520177, 2.705745, 18.52227], [1.207963, 1.688138, 4.468634], [1.201723, 1.685291, 12.731758], [1.143812, 1.747997, 20.93697], [4.122341, 1.218531, 4.133605], [4.137501, 1.250491, 12.339992], [4.10499, 1.251485, 20.591632], [1.663188, 4.529799, 4.11108], [1.636499, 4.523509, 12.342498], [1.649042, 4.566754, 20.544826], [4.617872, 4.050238, 3.736499], [4.572277, 4.088709, 11.950732], [4.562978, 4.100408, 20.270167], [5.59259, 5.392031, 6.179053], [5.586356, 5.399933, 14.398119], [3.266833, 3.073965, 6.168606], [3.262319, 3.072994, 14.398119], [3.163602, 3.0159, 22.658365], [0.004884, -0.032843, 0.087389], [0.0, 0.0, 8.227497], [0.000553, 0.003981, 16.457556], [2.887, 2.887, 8.227497], [2.88845, 2.889094, 16.457841], [-0.003581, -0.014649, 4.135885], [0.0, 0.0, 12.341245], [-0.000862, 0.02436, 20.575618], [2.91169, 2.890195, 4.114819], [2.887, 2.887, 12.341245], [2.849602, 2.886447, 20.579175], [2.914479, 5.73163, 2.036652], [2.944923, 5.715518, 10.284371], [2.950893, 5.719299, 18.514365], [0.116239, 2.777902, 2.006536], [0.084972, 2.801061, 10.284371], [0.081675, 2.811976, 18.57324], [2.825327, 0.059926, 6.175714], [2.829077, 0.058482, 14.398119], [5.694192, 2.968607, 6.156113], [5.689028, 2.972939, 14.398119], [5.580454, 2.979081, 22.721104], [1.499145, 1.516058, 24.448972], [1.443568, 1.443536, 32.461303], [1.486738, 1.513261, 40.33723], [4.458969, 1.424037, 24.502467], [4.330568, 1.443464, 32.461666], [4.282565, 1.513713, 40.341764], [4.307181, 1.524858, 0.113384], [1.473352, 4.264419, 24.552444], [1.443432, 4.330536, 32.461303], [1.393924, 4.402505, 40.341809], [4.37618, 4.378445, 24.669297], [4.330432, 4.330464, 32.461666], [4.376283, 4.403142, 40.345327], [4.318505, 4.280105, 0.234218], [0.079955, 5.800409, 26.548724], [0.000257, 5.773968, 34.428658], [0.002301, 5.838305, 42.305227], [2.915771, 2.846305, 26.530437], [2.886743, 2.886968, 34.428658], [2.876259, 2.934277, 42.308717], [1.513422, 1.488934, 28.533715], [1.443568, 1.443536, 36.396013], [1.490758, 1.514549, 44.307345], [4.397095, 1.392432, 28.515378], [4.330568, 1.443464, 36.39565], [4.274974, 1.508864, 44.283008], [1.519362, 4.278955, 28.509255], [1.443432, 4.330536, 36.396013], [1.390117, 4.400795, 44.281264], [4.400986, 4.378471, 28.495218], [4.330432, 4.330464, 36.39565], [4.370747, 4.392512, 44.252419], [5.709494, -0.277007, 22.640582], [5.798382, -0.006051, 30.496768], [5.773743, 3.2e-05, 38.363005], [5.724293, 0.016122, 46.21211], [2.917826, 2.89018, 30.495426], [2.887257, 2.887032, 38.363005], [2.916547, 2.961561, 46.26119], [-0.168914, -0.023172, 24.558951], [0.0, 0.0, 32.461485], [-0.001738, -0.156269, 40.337063], [2.720103, 2.91237, 24.553084], [2.887, 2.887, 32.461485], [2.884238, 2.728105, 40.352028], [2.869266, 2.817592, 0.103143], [-0.160864, 0.000349, 28.506596], [0.0, 0.0, 36.395832], [-0.011929, -0.165422, 44.257581], [2.723673, 2.88054, 28.511979], [2.887, 2.887, 36.395832], [2.887196, 2.730728, 44.302703], [2.814885, 5.780124, 26.550618], [2.886988, 5.773993, 34.428658], [2.880356, 5.709841, 42.304233], [-0.067828, 2.874074, 26.543256], [1.2e-05, 2.886993, 34.428658], [-0.001524, 2.818194, 42.307087], [2.820938, 0.032511, 22.658195], [2.855715, -0.002853, 30.511996], [2.887012, 7e-06, 38.363005], [2.880727, -0.054374, 46.239434], [5.741004, 2.886966, 30.509987], [5.773988, 2.887007, 38.363005], [5.765782, 2.848261, 46.255541]]}}, "run_times": ["r²SCAN relaxation of a strained layer in the DFT code, 4 runs (20 atoms): 48 to 66 s each on 16 vCPUs (AMD EPYC, Intel Xeon).", "r²SCAN bands and permittivity of a strained layer in the DFT code, 2 runs (20 atoms): 76 to 170 s each on 16 vCPUs (AMD EPYC).", "r²SCAN, HSE06, dielectric-dependent hybrid and spin–orbit levels of a strained layer in the DFT code, 2 runs (20 atoms): 116 to 476 s each on 16 vCPUs (AMD EPYC).", "r²SCAN relaxation of the superlattice (120 atoms): 409 s on 16 vCPUs (Intel Xeon)."]}